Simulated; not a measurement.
{"series": "OH on the dangling bonds in a stack of SiO₂ on relaxed Si₀.₂₅Ge₀.₇₅(001)", "what_changes": "the site", "about": "These values are gathered from the members' own records, and the series may have further members that aren't given here. A pair of members is compared in the methods that have both. The methods disagree on it if two put it in opposite orders, each by more than any stated margin, and it's otherwise too close to tell if one is within that margin. Signs are counted likewise. A percentage is null where the mean size is within the margin. Agreement between methods doesn't show that they're right.", "quantities": [{"quantity": "the binding energy against the free atoms or radicals, in eV, with the Fermi level at mid-gap in Si₀.₂₅Ge₀.₇₅", "methods_and_checks": ["Plane-wave PAW DFT, with waves that fade out about a cutoff of 510 eV and end at 561, the one k-point (¼, ¼, ¼) and 0.01 eV of Gaussian smearing. The meta-GGA r²SCAN and the screened hybrid HSE06 each relaxed all the atoms, at a fixed lattice. The learned potential PET-MAD proposed the forms. Each defect is in its lowest held charge, and a group such as OH is whole unless a note says otherwise. A layer's band edges are calculated apart, in the same functional on a k-mesh, and lined up by the potential at its inner atoms. They are the bulk material's, and lack a thin layer's confinement, though a monolayer's are those of the lone sheet. A crystal's have r²SCAN's shift from spin–orbit coupling, which nothing else has, and a glass's lie in the tails of its bands. Against 10 measured activation energies of H₂'s reaction with dangling bonds and of the H's loss, with zero-point terms, HSE06 was 0.35 eV off on average (16% of their size). That missed our marks, but beat predicting no change between like cases. The others' mean misses were: HISS 0.36 eV (17%), r²SCAN 0.39 eV (18%). At the Si and Ge of a channel, its barriers counted from H₂ in the gas were on average 0.33 eV too low (21%), and its energies to free an H atom 0.48 eV too high (18%). Some of the measured barriers count from H₂ dissolved in the oxide, which could move that first error by 0.1 eV (6%) either way. Those are all in Si, SiGe, SiC or SiO₂, and no other material's, passivant's or step's energy was checked. r²SCAN's anharmonic X–H stretches were on average 2.6% from 12 measured ones, some of them on free surfaces. That failed our check, as it did no better between like cases than predicting no change. Against 10 measured levels of dangling bonds at Si and SiC under SiO₂, HSE06 was 0.58 eV off on average (28% of the gap). That failed our check, as it did no better between like cases than predicting no change. On Si its +1/0 levels were on average 0.31 eV too low (28%), and its 0/−1 levels 0.13 eV too high (12%). On SiC those of a C adatom over a second-layer C, which may not be the measured centre, were 2.01 eV too high (62%). Against 46 measured levels of main-group defects in bulk crystals, placed in the middle of such stacks' channels, HSE06 gave a value for 43, and was 0.13 eV off on average (7% of the gap). That missed our marks, but beat predicting no change between like cases. Against 24 measured levels of transition metals placed likewise, HSE06 was 0.18 eV off on average (13% of the gap). That passed our check. Against 9 measured levels in insulators, which are less surely assigned, HSE06 gave a value for 7, and was 0.54 eV off on average (8% of the insulator's calculated gap), mostly too low. That missed our marks, but beat predicting no change between like cases. Against 36 measured valence offsets at insulators, HSE06 was 0.73 eV off on average (36% of their size), mostly too low. That missed our marks, but beat predicting no change between like cases. HSE06's isotropic hyperfine couplings were a median of 22% from 9 measured ones. That missed our marks, but beat predicting no change between like cases. For SiO₂ on relaxed Si₀.₂₅Ge₀.₇₅(001), the HSE06 barrier for electrons from Si₀.₂₅Ge₀.₇₅ into amorphous SiO₂, as a mean over its interfaces, is 0.81 eV (26%) under one laboratory's measurement. On SiO₂ on relaxed Si₀.₂₅Ge₀.₇₅(001): The alloy's order has two planes of pure Ge and two of half Ge in turn, which a trend with depth will follow."], "members": [{"member": "a dangling bond on Ge, backed by two Ge and one Si, at H109, 0.5 Å into the Si₀.₂₅Ge₀.₇₅ from interface 2, relaxed Si₀.₂₅Ge₀.₇₅(001) under SiO₂", "note": "At mid-gap HSE06 has the charge −1 when bare, and 0 with the passivant. The stack was built round an H atom at this site, so a larger passivant may have less room than one that was there as the insulator grew. In HSE06's charge −1 the passivant has left the defect's own atoms, and bonds to Si4. In HSE06's charge −2 the passivant has left the defect's own atoms, and bonds to Si4. With the passivant: In HSE06's charge −1 and −2 every held start rebonded, so that the defect left the site at which it was made, or spread into the glass. A level to a charge that stayed includes that rearrangement, which needn't be undone when the carrier returns. With the passivant: In HSE06's charge −1 and −2 the defect's rebonding has left Ge5 short of a bond, about 5 Å away and 0.4 Å into the Si₀.₂₅Ge₀.₇₅ from interface 2, relaxed Si₀.₂₅Ge₀.₇₅(001) under SiO₂. A carrier on such an atom counts as staying at the defect, but the place given and the model of the images don't follow it there. ", "HSE06": 3.33, "HISS": 3.55, "r²SCAN": 3.41}, {"member": "a dangling bond on Ge, backed by two Ge and one Si, at H112, 0.5 Å into the Si₀.₂₅Ge₀.₇₅ from interface 2, relaxed Si₀.₂₅Ge₀.₇₅(001) under SiO₂", "note": "At mid-gap HSE06 has the charge −1 when bare, and 0 with the passivant. The stack was built round an H atom at this site, so a larger passivant may have less room than one that was there as the insulator grew.", "HSE06": 3.61, "HISS": 3.75, "r²SCAN": 3.67}, {"member": "a dangling bond on Ge, backed by two Si and one Ge, at H106, 0.9 Å into the Si₀.₂₅Ge₀.₇₅ from interface 1, relaxed Si₀.₂₅Ge₀.₇₅(001) under SiO₂", "note": "At mid-gap HSE06 has the charge −1 when bare, and 0 with the passivant. The stack was built round an H atom at this site, so a larger passivant may have less room than one that was there as the insulator grew. In HSE06 the passivant isn't only a cap, as it also bonds to other atoms: in charge +2 and +1, Si97. Such a charge's energies aren't those of one bond. With the passivant: In HSE06's charge +2 and +1 the defect's rebonding has left Ge100 short of a bond, about 5 Å away and 1.3 Å into the Si₀.₂₅Ge₀.₇₅ from interface 1, relaxed Si₀.₂₅Ge₀.₇₅(001) under SiO₂. In charge +1 an unpaired electron is centred there. A carrier on such an atom counts as staying at the defect, but the place given and the model of the images don't follow it there. ", "HSE06": 3.68, "HISS": 3.87, "r²SCAN": 3.77}, {"member": "a dangling bond on Ge, backed by two Si and one Ge, at H107, 1.4 Å into the Si₀.₂₅Ge₀.₇₅ from interface 1, relaxed Si₀.₂₅Ge₀.₇₅(001) under SiO₂", "note": "The stack was built round an H atom at this site, so a larger passivant may have less room than one that was there as the insulator grew.", "HSE06": 3.48, "HISS": 3.57, "r²SCAN": 3.61}], "agreement": {"margin": 0.05, "all methods": {"on_each_member's_sign": {"agree": 4, "disagree": 0}, "on_each_pair's_order": {"agree": 5, "disagree": 0, "too_close_to_tell": 1}}, "HISS against HSE06": {"on_each_member's_sign": {"agree": 4, "disagree": 0}, "on_each_pair's_order": {"agree": 5, "disagree": 0, "too_close_to_tell": 1}, "mean_difference": 0.16, "mean_absolute_difference_as_percent_of_the_mean_size": 4.5, "mean_absolute_difference_in_changes_between_members_as_percent_of_their_mean_size": 37.3}, "r²SCAN against HSE06": {"on_each_member's_sign": {"agree": 4, "disagree": 0}, "on_each_pair's_order": {"agree": 6, "disagree": 0}, "mean_difference": 0.09, "mean_absolute_difference_as_percent_of_the_mean_size": 2.6, "mean_absolute_difference_in_changes_between_members_as_percent_of_their_mean_size": 18.6}}}, {"quantity": "the energy that passivation takes up, in eV, with atoms exchanged with their elements and the Fermi level at mid-gap in Si₀.₂₅Ge₀.₇₅", "methods_and_checks": ["Plane-wave PAW DFT, with waves that fade out about a cutoff of 510 eV and end at 561, the one k-point (¼, ¼, ¼) and 0.01 eV of Gaussian smearing. The meta-GGA r²SCAN and the screened hybrid HSE06 each relaxed all the atoms, at a fixed lattice. The learned potential PET-MAD proposed the forms. Each defect is in its lowest held charge, and a group such as OH is whole unless a note says otherwise. A layer's band edges are calculated apart, in the same functional on a k-mesh, and lined up by the potential at its inner atoms. They are the bulk material's, and lack a thin layer's confinement, though a monolayer's are those of the lone sheet. A crystal's have r²SCAN's shift from spin–orbit coupling, which nothing else has, and a glass's lie in the tails of its bands. Against 10 measured activation energies of H₂'s reaction with dangling bonds and of the H's loss, with zero-point terms, HSE06 was 0.35 eV off on average (16% of their size). That missed our marks, but beat predicting no change between like cases. The others' mean misses were: HISS 0.36 eV (17%), r²SCAN 0.39 eV (18%). At the Si and Ge of a channel, its barriers counted from H₂ in the gas were on average 0.33 eV too low (21%), and its energies to free an H atom 0.48 eV too high (18%). Some of the measured barriers count from H₂ dissolved in the oxide, which could move that first error by 0.1 eV (6%) either way. Those are all in Si, SiGe, SiC or SiO₂, and no other material's, passivant's or step's energy was checked. r²SCAN's anharmonic X–H stretches were on average 2.6% from 12 measured ones, some of them on free surfaces. That failed our check, as it did no better between like cases than predicting no change. Against 10 measured levels of dangling bonds at Si and SiC under SiO₂, HSE06 was 0.58 eV off on average (28% of the gap). That failed our check, as it did no better between like cases than predicting no change. On Si its +1/0 levels were on average 0.31 eV too low (28%), and its 0/−1 levels 0.13 eV too high (12%). On SiC those of a C adatom over a second-layer C, which may not be the measured centre, were 2.01 eV too high (62%). Against 46 measured levels of main-group defects in bulk crystals, placed in the middle of such stacks' channels, HSE06 gave a value for 43, and was 0.13 eV off on average (7% of the gap). That missed our marks, but beat predicting no change between like cases. Against 24 measured levels of transition metals placed likewise, HSE06 was 0.18 eV off on average (13% of the gap). That passed our check. Against 9 measured levels in insulators, which are less surely assigned, HSE06 gave a value for 7, and was 0.54 eV off on average (8% of the insulator's calculated gap), mostly too low. That missed our marks, but beat predicting no change between like cases. Against 36 measured valence offsets at insulators, HSE06 was 0.73 eV off on average (36% of their size), mostly too low. That missed our marks, but beat predicting no change between like cases. HSE06's isotropic hyperfine couplings were a median of 22% from 9 measured ones. That missed our marks, but beat predicting no change between like cases. For SiO₂ on relaxed Si₀.₂₅Ge₀.₇₅(001), the HSE06 barrier for electrons from Si₀.₂₅Ge₀.₇₅ into amorphous SiO₂, as a mean over its interfaces, is 0.81 eV (26%) under one laboratory's measurement. On SiO₂ on relaxed Si₀.₂₅Ge₀.₇₅(001): The alloy's order has two planes of pure Ge and two of half Ge in turn, which a trend with depth will follow."], "members": [{"member": "a dangling bond on Ge, backed by two Ge and one Si, at H109, 0.5 Å into the Si₀.₂₅Ge₀.₇₅ from interface 2, relaxed Si₀.₂₅Ge₀.₇₅(001) under SiO₂", "note": "At mid-gap HSE06 has the charge −1 when bare, and 0 with the passivant. The stack was built round an H atom at this site, so a larger passivant may have less room than one that was there as the insulator grew. In HSE06's charge −1 the passivant has left the defect's own atoms, and bonds to Si4. In HSE06's charge −2 the passivant has left the defect's own atoms, and bonds to Si4. With the passivant: In HSE06's charge −1 and −2 every held start rebonded, so that the defect left the site at which it was made, or spread into the glass. A level to a charge that stayed includes that rearrangement, which needn't be undone when the carrier returns. With the passivant: In HSE06's charge −1 and −2 the defect's rebonding has left Ge5 short of a bond, about 5 Å away and 0.4 Å into the Si₀.₂₅Ge₀.₇₅ from interface 2, relaxed Si₀.₂₅Ge₀.₇₅(001) under SiO₂. A carrier on such an atom counts as staying at the defect, but the place given and the model of the images don't follow it there. ", "HSE06": -2.94, "HISS": -3.32, "r²SCAN": -2.96}, {"member": "a dangling bond on Ge, backed by two Ge and one Si, at H112, 0.5 Å into the Si₀.₂₅Ge₀.₇₅ from interface 2, relaxed Si₀.₂₅Ge₀.₇₅(001) under SiO₂", "note": "At mid-gap HSE06 has the charge −1 when bare, and 0 with the passivant. The stack was built round an H atom at this site, so a larger passivant may have less room than one that was there as the insulator grew.", "HSE06": -3.22, "HISS": -3.52, "r²SCAN": -3.22}, {"member": "a dangling bond on Ge, backed by two Si and one Ge, at H106, 0.9 Å into the Si₀.₂₅Ge₀.₇₅ from interface 1, relaxed Si₀.₂₅Ge₀.₇₅(001) under SiO₂", "note": "At mid-gap HSE06 has the charge −1 when bare, and 0 with the passivant. The stack was built round an H atom at this site, so a larger passivant may have less room than one that was there as the insulator grew. In HSE06 the passivant isn't only a cap, as it also bonds to other atoms: in charge +2 and +1, Si97. Such a charge's energies aren't those of one bond. With the passivant: In HSE06's charge +2 and +1 the defect's rebonding has left Ge100 short of a bond, about 5 Å away and 1.3 Å into the Si₀.₂₅Ge₀.₇₅ from interface 1, relaxed Si₀.₂₅Ge₀.₇₅(001) under SiO₂. In charge +1 an unpaired electron is centred there. A carrier on such an atom counts as staying at the defect, but the place given and the model of the images don't follow it there. ", "HSE06": -3.29, "HISS": -3.64, "r²SCAN": -3.32}, {"member": "a dangling bond on Ge, backed by two Si and one Ge, at H107, 1.4 Å into the Si₀.₂₅Ge₀.₇₅ from interface 1, relaxed Si₀.₂₅Ge₀.₇₅(001) under SiO₂", "note": "The stack was built round an H atom at this site, so a larger passivant may have less room than one that was there as the insulator grew.", "HSE06": -3.09, "HISS": -3.34, "r²SCAN": -3.16}], "agreement": {"margin": 0.05, "all methods": {"on_each_member's_sign": {"agree": 4, "disagree": 0}, "on_each_pair's_order": {"agree": 5, "disagree": 0, "too_close_to_tell": 1}}, "HISS against HSE06": {"on_each_member's_sign": {"agree": 4, "disagree": 0}, "on_each_pair's_order": {"agree": 5, "disagree": 0, "too_close_to_tell": 1}, "mean_difference": -0.32, "mean_absolute_difference_as_percent_of_the_mean_size": 10.2, "mean_absolute_difference_in_changes_between_members_as_percent_of_their_mean_size": 37.3}, "r²SCAN against HSE06": {"on_each_member's_sign": {"agree": 4, "disagree": 0}, "on_each_pair's_order": {"agree": 6, "disagree": 0}, "mean_difference": -0.03, "mean_absolute_difference_as_percent_of_the_mean_size": 1.0, "mean_absolute_difference_in_changes_between_members_as_percent_of_their_mean_size": 18.6}}}]}